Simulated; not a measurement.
{"formula": "Na6MnTe4", "space_group": "P6_3mc", "property": "spontaneous polarisation and its reversal", "method": {"name": "r²SCAN+rVV10, by the Berry phase along a path from a relaxed non-polar structure, at 0 K", "program": "The DFT code, with our own scripts for that structure, the path, the branch and the barrier", "known_error": "In our tests on 22 ferroelectric phases, the polarisation at 0 K was typically 28% from the one measured at finite temperature and usually too high, by half or more in all five with barriers under 5 meV per atom. At worst it was 6.6 times the measured one in SrBi₂Ta₂O₉ and 3.5 times in Sn₂P₂S₆, or 1.9 and 2.3 times other published values, which we took up only after seeing those misses. No measurement tests the barrier or the field."}, "notes": ["The polarisation is the change from the reference, a non-polar structure halfway to the reversed crystal, on the one branch that the Berry phase follows over 7 points of a path from there to the crystal, which are interpolated and not relaxed. It is the charge that this route carries, and one that moves other atoms, or turns whole molecules, can give another size or the opposite sign.", "The reference was relaxed with its symmetry held, and is given with its own axes, origin and order of sites.", "The shifts of the crystal's sites run from the reference to the crystal, and are measured from the mean of the Te atoms.", "The reference is the top of the path. Another route could be easier.", "Of six far references that were found, DFT was given only the two that a learned potential, PET-OMat, chose after relaxing each itself. No value here is the potential's.", "References were sought only in the cell of the crystal's magnetic order. An antipolar order that needs a larger cell wasn't tried, and could lie far lower, even below the crystal.", "The values leave out spin–orbit coupling.", "The remaining notes are on the crystal's structure and ground state.", "Without a U, the gap in r²SCAN+rVV10 of a compound with moments on an open d shell can be several times too narrow.", "With spin–orbit coupling a gap in r²SCAN+rVV10 is usually too narrow, so it needn't be nearer the real one than the gap without.", "r²SCAN+rVV10 can choose the wrong magnetic order, or give one to a crystal that really has none."], "caution": "Some of these results are doubtful; see the notes after them.", "structure": {"cell": {"a": 9.999, "c": 7.62}, "sites": [["Na", "6c", 0.1498, 0.8502, 0], ["Na", "6c", 0.4738, 0.5262, 0.3271], ["Mn", "2b", "1/3", "2/3", 0.7056], ["Te", "2b", "1/3", "2/3", 0.0644], ["Te", "6c", 0.1842, 0.8158, 0.5964]], "relaxed_in": "r²SCAN+rVV10", "starting_structure": "a measured one from the Crystallography Open Database"}, "values": {"spontaneous_polarisation_μC_per_cm2": 2.9, "switching_barrier_upper_bound_meV_per_atom": 37.3, "polar_well_depth_upper_bound_meV_per_atom": 37.3, "ideal_switching_field_upper_bound_MV_per_cm": null, "its_components_along_the_axes_μC_per_cm2": {"c": -2.9}, "quanta_between_branches_μC_per_cm2": {"c": 18.5}, "shifts_along_the_polarisation_Å": {"Na1": 0.67, "Na2": 0.09, "Mn": -0.89, "Te1": 0.18, "Te2": -0.06}, "reference_band_gap_eV": 1.91, "reference_energy_above_the_crystal_meV_per_atom": 37.3, "reference_structure": {"space_group": "P6_3/mmc", "cell": {"a": 10.301, "c": 6.78}, "sites": [["Na", "6g", 0.5, 0, 0], ["Na", "6h", 0.8455, 0.691, 0.25], ["Mn", "2c", "1/3", "2/3", 0.25], ["Te", "2d", "1/3", "2/3", 0.75], ["Te", "6h", 0.1825, 0.365, 0.25]]}}, "ground_state": {"method": "r²SCAN+rVV10", "program": "dft", "energy_above_hull_meV_per_atom": 6, "magnetic_order": "antiferromagnetic"}, "notes_on_the_results": {"notes": ["No switching field is given, since the polarisation, as interpolated over 4 even steps, grows only slowly along part of the path, or falls there.", "The path has a gap at every point that was calculated.", "The search went on to far references, which take a large shear, or a shift of over 1.2 Å for some atom or 0.56 Å as a root mean square. Their paths' values are printed only for comparison, since a real crystal may well not switch by so long a route.", "A far one, in space group P2_1/c, lies 129 meV per atom above the crystal. Its unrelaxed path's barrier is 149 meV per atom, and it carries 30.6 μC/cm².", "The remaining notes are on the crystal's structure and ground state.", "The ground state's band edges weren't searched for again with spin–orbit coupling, so its gap with that may be too wide."]}, "run_times": {"this_property": ["r²SCAN+rVV10 relaxation, 6 runs (44 atoms, spin-polarised): from 27 s (2×2×2 k-mesh, 2 steps) to 2.1 min (12 k-points, 12 steps) on 16 vCPUs (AMD EPYC), summing to 6.6 min.", "r²SCAN+rVV10 single point, 3 runs (44 atoms, spin-polarised): from 50 s (45 k-points) to 95 s (32 k-points) on 16 vCPUs (AMD EPYC), summing to 3.4 min.", "r²SCAN+rVV10 single point with band energies, 4 runs (44 atoms, spin-polarised): from 62 s (45 k-points, bands at 5 k-points) to 4.8 min (32 k-points, bands at 79 k-points) on 16 vCPUs (AMD EPYC), summing to 10 min.", "r²SCAN+rVV10 single point with Berry-phase polarisation, 17 runs (44 atoms, 3×3×3 k-mesh, spin-polarised): 36 to 96 s each on 16 vCPUs (AMD EPYC), summing to 19 min.", "The learned potential PET-OMat, screening of polarisation-switching paths (44 atoms, 6 paths): 40 s on 4 vCPUs (Intel Xeon).", "Together these used 10 vCPU-hours."]}}